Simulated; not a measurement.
{"formula": "Ba5Nb1.5Ta2.5O15", "space_group": "P-3m1", "property": "random alloy", "of": {"alloy": "Ba5(Nb1-xTax)4O15", "x": 0.625}, "method": {"name": "r²SCAN on a special quasirandom cell of 96 atoms, at 0 K and without the entropy of mixing; the gap is HSE06's without spin–orbit coupling, self-consistent on one k-point, plus what a dense mesh adds in the end members, and with degenerate band edges averaged", "program": "The DFT code, and icet 4.0 for the arrangement", "known_error": "In our tests on 35 oxides of early transition metals to which it gave over 4 eV, HSE06's gap was always wider than the measured one, mostly an edge of absorption, by 1.0 eV on average; in 15 alloys, mostly of tetrahedral semiconductors, its bowing was 0.2 eV off on average."}, "notes": ["In our tests two codes' mixing energies differed by up to 1.3 meV per atom, which here would be 0.03 eV in the interaction parameter.", "The distances are means over each shared site's 3 or 6 nearest atoms.", "Nb is spread evenly over 2 kinds of site, though real atoms may prefer one.", "The formation energy is relative to bcc Ba, bcc Nb, bcc Ta and O₂ molecules."], "structure": {"cell": {"a": 5.804, "c": 11.839}, "sites": [["Ba", "1a", 0, 0, 0], ["Ba", "2d", "1/3", "2/3", 0.2102], ["Ba", "2d", "1/3", "2/3", 0.569], [{"Nb": 0.375, "Ta": 0.625}, "2c", 0, 0, 0.3149], [{"Nb": 0.375, "Ta": 0.625}, "2d", "1/3", "2/3", 0.8957], ["O", "3e", 0.5, 0, 0], ["O", "6i", 0.1634, 0.8366, 0.3863], ["O", "6i", 0.1692, 0.8308, 0.8089]], "relaxed_in": "r²SCAN", "starting_structure": "one between the relaxed Ba5Nb4O15 and Ba5Ta4O15, both begun in the structure of Ba5Nb4O15, which is a measured one from the Crystallography Open Database"}, "values": {"band_gap_eV": 4.27, "band_gap_with_spin_orbit_eV": 4.24, "gap_type": "indirect", "valence_top_at": "A", "conduction_bottom_at": "Γ", "least_direct_gap_eV": 4.33, "bowing_at_this_x_eV": 0.55, "bowing_with_spin_orbit_eV": 0.37, "end_members_gaps_in_this_structure_eV": {"Ba5Nb4O15": 4.14, "Ba5Ta4O15": 4.55}, "mixing_energy_meV_per_atom": -0.3, "interaction_parameter_eV_per_shared_site": -0.008, "formation_energy_eV_per_atom": -3.276, "density_g_per_cm3": 7.3, "volume_Å3_per_atom": 14.39, "volume_above_vegards_law_percent": 0.0, "mean_nearest_neighbour_distances_Å": {"Nb–O": 1.96, "Ta–O": 1.96}}, "ground_state": {"method": "r²SCAN", "program": "dft", "energy_above_hull_meV_per_atom": 6}, "notes_on_the_results": {"notes": ["The gap with spin–orbit coupling is HSE06's, less the 0.03 eV that the coupling takes from r²SCAN's gap in this cell.", "Among measured and predicted phases the hull is of Ba5Ta2Nb2O15 (P-3m1) and Ba5Ta4O15 (P-3m1), and lies 6 meV per atom below the end members in this structure, from which the mixing energy is taken.", "The structure is the supercell's average, in Ba5Nb4O15's symmetry, and the atoms lie up to 0.03 Å from its sites. A learned potential took the relaxation's first steps, and DFT finished it."]}, "run_times": {"this_property": ["r²SCAN single point, 2 runs (24 atoms): 16 s (36 k-points, spin-polarised) and 17 s (196 k-points) on 4 vCPUs (Intel Xeon 6975P-C).", "r²SCAN relaxation (24 atoms, 36 k-points, 5 steps): 10 s on 4 vCPUs (AMD EPYC 9R45).", "r²SCAN single point with band energies, 2 runs (24 atoms, 36 k-points): 9 s (bands at 46 k-points) and 9 s (bands at 24 k-points) on 16 vCPUs.", "The learned potential PET-MAD, first guess at the structure, which DFT may not use (24 atoms): 16 s on 4 vCPUs (AMD EPYC).", "r²SCAN single point, 3 runs (24 atoms): from 16 s (32 k-points) to 22 s (36 k-points, spin-polarised) on 4 vCPUs (AMD EPYC), summing to 55 s.", "r²SCAN single point (24 atoms, 196 k-points): 9 s on 16 vCPUs (AMD EPYC).", "r²SCAN relaxation, 2 runs: 7 s (24 atoms, 36 k-points, 5 steps) and 64 s (96 atoms, 2×2×2 k-mesh, 6 steps) on 16 vCPUs (AMD EPYC).", "r²SCAN single point with band energies, 2 runs: 11 s (24 atoms, 36 k-points, bands at 46 k-points) and 17 s (96 atoms, 1 k-point, bands at 2 k-points) on 16 vCPUs (AMD EPYC).", "r²SCAN single point with band energies, 3 runs (24 atoms): from 8 s (4 k-points, bands at 2 k-points) to 15 s (36 k-points, bands at 9 k-points) on 4 vCPUs (AMD EPYC), summing to 32 s.", "The learned potential PET-MAD, relaxations of the shaken end members, with the choice of their supercell (96 atoms): 85 s on 4 vCPUs (AMD EPYC).", "HSE06 single point with band energies, 4 runs (24 atoms, bands at 2 k-points): from 35 s to 38 s (both of those: 36 k-points) on 16 vCPUs (AMD EPYC), summing to 2.5 min.", "icet and the learned potential PET-MAD, search for a special quasirandom structure, and its relaxation to start DFT from (96 atoms): 39 s on 4 vCPUs (Intel Xeon).", "r²SCAN+SOC single point with band energies, 2 runs (24 atoms, 4 k-points, bands at 2 k-points): 17 to 18 s each on 4 vCPUs (AMD EPYC).", "r²SCAN+SOC single point with band energies (96 atoms, 1 k-point, bands at 2 k-points): 54 s on 16 vCPUs (AMD EPYC).", "HSE06 single point with unfolded bands (96 atoms, 1 k-point, bands at 2 k-points): 14 min on 16 vCPUs (AMD EPYC).", "Together these used 5.4 vCPU-hours.", "Its runs, timed or not, include those on its pure end members."]}}